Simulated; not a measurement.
{"formula": "CuInS2", "space_group": "I-42d", "property": "relaxed structure and ground state", "method": {"name": "revPBE+D3", "program": "dft", "in_general": "The crystal is relaxed with density functional theory in a plane-wave PAW code, using revPBE+D3, with spin. That is revPBE, a GGA functional, with the D3(BJ) correction for dispersion forces. DFT starts from a learned potential's guess (PET-MAD or PET-OMat) where that lies near the starting structure, and from the starting structure too where the guess goes far. A few collinear magnetic orders are tried wherever a moment survives, and the relaxation keeps the starting symmetry unless such an order lowers it. All this is at 0 K, for perfectly ordered crystals, without zero-point energy, spin–orbit coupling or a Hubbard U."}, "structure": {"cell": {"a": 5.481, "c": 11.048}, "sites": [["Cu", "4a", 0, 0, 0], ["In", "4b", 0, 0, 0.5], ["S", "8d", 0.2185, 0.25, 0.125]], "relaxed_in": "revPBE+D3", "starting_structure": "a measured one from the Crystallography Open Database", "before_relaxation": {"space_group": "I-42d", "cell": {"a": 5.523, "c": 11.12}, "sites": [["Cu", "4a", 0, 0, 0], ["In", "4b", 0, 0, 0.5], ["S", "8d", 0.214, 0.25, 0.125]]}}, "values": {"volume_Å3_per_atom": 20.74, "density_g_per_cm3": 4.85, "formation_energy_eV_per_atom": -0.458, "band_gap_eV": 0.15, "least_direct_gap_eV": 0.15, "magnetic_order": "none"}, "measured": ["Measured at an unlisted temperature: a = 5.523 Å and c = 11.120 Å (Brandt et al., Solid State Communications, 1973; COD 9009929). The relaxed volume is 2.1% smaller. In the measured cell, the relaxed fractional coordinates put every atom within 0.03 Å of its measured place."], "notes_on_the_results": {"notes": ["Relaxed CuInS₂: space group I-42d, 8 atoms in the primitive cell, 20.74 Å³ per atom, 4.85 g/cm³", "Neighbours: Cu has 4 S at 2.28 Å [CuS₄ tetrahedron]. In has 4 S at 2.48 Å [InS₄ tetrahedron]. S has 2 Cu at 2.28 Å and 2 In at 2.48 Å. The shortest Cu–In distance is 3.88 Å, Cu–Cu 3.89 Å and In–In 3.89 Å.", "Formation energy: −0.458 eV per atom, from fcc Cu (space group Fm-3m), fcc In (space group Fm-3m, not its usual form) and orthorhombic S₈ (space group Fddd).", "Magnetism: no moments survive from a start with parallel spins.", "Band gap (revPBE+D3): 0.15 eV, direct, at Γ."]}, "run_times": {"this_calculation": ["revPBE+D3 single point, 5 runs (8 atoms): from 3 s (75 k-points, light settings) to 7 s (75 k-points, spin-polarised) on 4 vCPUs, summing to 25 s.", "revPBE+D3 relaxation (8 atoms, 147 k-points, 5 steps): 15 s on 4 vCPUs (AMD EPYC).", "revPBE+D3 single point with band energies, 3 runs (8 atoms, 147 k-points): from 3 s (bands at 3 k-points) to 9 s (bands at 90 k-points) on 4 vCPUs (AMD EPYC), summing to 16 s.", "s-dftd3, D3 dispersion energies at several volumes (8 atoms): 1 s on 4 vCPUs (AMD EPYC).", "Together these used 3.8 vCPU-minutes."]}}